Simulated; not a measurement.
{"formula": "MgBeSi2P4", "space_group": "I-4", "property": "point defect", "of": {"defect": "P vacancy"}, "method": {"name": "DD-RSH-CAM supercell at one k-point, with the atoms held where r²SCAN left them after a search in PBEsol, and corrected for its size", "program": "VASP 6.6.1, with our DFT code for the band gap and the permittivities, and pydefect 0.10.1 for the correction", "known_error": "Seven anion vacancies' levels were 0.2 eV from measured ones on average."}, "notes": ["Charges from +3 to −1 were calculated, in a supercell of 48 atoms whose images lie 10.0 Å apart. There, at one mean-value k-point, away from Γ, VASP relaxed 13 defect structures with PBEsol, and then, with r²SCAN, the best at each charge that the defect held. A relaxation stops, often at its first step in the second functional, once it is predicted to gain under 4 meV more in the first or 8 meV in the second, and that gain is counted. One that runs out of steps may have up to 50 meV left. The size correction (after Kumagai and Oba) uses a static permittivity of 10.1 to 10.4 by axis.", "The remaining notes are on the crystal's structure and ground state.", "The gap in r²SCAN is typically 20 to 30% too narrow, by our tests."], "caution": "Some of these results are doubtful; see the notes after them.", "structure": {"cell": {"a": 5.368, "c": 10.417}, "sites": [["Mg", "2a", 0, 0, 0], ["Be", "2c", 0, 0.5, 0.25], ["Si", "2b", 0, 0, 0.5], ["Si", "2d", 0, 0.5, 0.75], ["P", "8g", 0.2288, 0.2354, 0.3657]], "relaxed_in": "r²SCAN", "starting_structure": "a calculated one from the Open Quantum Materials Database"}, "values": {"host_band_gap_eV": 2.09, "stable_charges": [3, 1, 0, -1], "further_charges_may_be_stable": true, "transition_levels": [{"charges": "+3/+1", "above_valence_band_eV": 0.13, "below_conduction_band_eV": 1.96}, {"charges": "+1/0", "above_valence_band_eV": 0.96, "below_conduction_band_eV": 1.13}, {"charges": "0/-1", "above_valence_band_eV": 1.45, "below_conduction_band_eV": 0.64}]}, "ground_state": {"method": "r²SCAN", "program": "our DFT code", "energy_above_hull_meV_per_atom": 54, "magnetic_order": "none"}, "notes_on_the_results": {"notes": ["VASP then ran DD-RSH-CAM on five of the defect's structures and on the perfect cell, with the atoms held. Those are the states that were stable in r²SCAN or might become so, and the hybrid hasn't tested any other charge. The valence-band top is the perfect cell's highest level, moved by r²SCAN's step from its k-point to the true top, and the gap of 2.1 eV is DD-RSH-CAM's by our DFT code. DD-RSH-CAM's share of exact exchange falls from 100% at short range to 12% at long range, which is the inverse of the crystal's electronic permittivity, and is half way between at 0.4 Å.", "As the Fermi level rises through the gap, the defect's charge goes from +3 to +1, then 0, then −1. (+3/+1) lies 0.13 eV above the valence-band top and 1.96 eV below the conduction-band bottom. It takes more than one electron at once, but there the charge +2 lies 0.01 eV higher, so near that a negative U isn't shown. (+1/0) lies 0.96 eV above the valence-band top and 1.13 eV below the conduction-band bottom. (0/−1) lies 1.45 eV above the valence-band top and 0.64 eV below the conduction-band bottom.", "Counting from the valence-band top, the study from r²SCAN's energies, in HSE06's gap of 2.0 eV, has (+2/+1) at 0.05 eV; (+1/0) at 0.93 eV; (0/−1) at 1.45 eV. That puts (+2/+1) 1.93 eV, (+1/0) 1.05 eV and (0/−1) 0.52 eV below HSE06's conduction-band bottom. Not all of that study's levels are settled.", "At a charge of +3, its nearest Be (at first 2.23 Å away) moves about 0.55 Å outwards, its 2 nearest Si (at first 2.26 Å away) move about 0.55 Å outwards, and its nearest Mg (at first 2.47 Å away) moves about 0.05 Å inwards. At a charge of +1, its nearest Be (at first 2.23 Å away) moves about 0.55 Å outwards, its 2 nearest Si (at first 2.26 Å away) move by up to 0.2 Å outwards and 0.2 Å inwards, and its nearest Mg (at first 2.47 Å away) moves about 0.6 Å inwards. At a charge of 0, with one unpaired electron and 50% of the atoms' spin on two Si, its nearest Be (at first 2.23 Å away) moves about 0.55 Å outwards, its 2 nearest Si (at first 2.26 Å away) move by up to 0.2 Å inwards, and its nearest Mg (at first 2.47 Å away) moves about 0.7 Å inwards. At a charge of −1, its nearest Be (at first 2.23 Å away) moves about 0.5 Å outwards, its 2 nearest Si (at first 2.26 Å away) move about 0.1 Å inwards, and its nearest Mg (at first 2.47 Å away) moves about 0.85 Å inwards.", "That near the valence-band top, and at so high a charge, (+3/+1) may not lie in the gap at all, given the error of the correction for the cell's size."]}, "run_times": {"this_property": ["Our DFT code, r²SCAN DFPT permittivity and Born charges with their ground state (8 atoms, 5×5×5 k-mesh, further k-points of its own for the field's response): 12 s on 16 vCPUs (AMD EPYC).", "Our DFT code, RPA@r²SCAN dielectric matrix at one q-point with its ground state (8 atoms, 4 k-points, 626 empty bands, 150 eV screening cutoff): 9 s on 16 vCPUs (Intel Xeon).", "Our DFT code, DD-RSH-CAM single point (8 atoms, 75 k-points): 24 s on 16 vCPUs (AMD EPYC).", "Our DFT code, DD-RSH-CAM's screened stand-in single point with band energies (8 atoms, 75 k-points, bands at 4 k-points): 58 s on 16 vCPUs (Intel Xeon).", "Our DFT code, r²SCAN single point (8 atoms, 75 k-points): 4 s on 4 vCPUs (Intel Xeon 6975P-C).", "Our DFT code, HSE06 single point with band energies (8 atoms, 75 k-points, bands at 4 k-points): 44 s on 16 vCPUs (Intel Xeon).", "Our DFT code, r²SCAN single point with band energies (8 atoms, 128 k-points, bands at 4 k-points): 4 s on 4 vCPUs (AMD EPYC 9R45).", "Our DFT code, r²SCAN DFPT Γ-point phonons, permittivity and Born charges with their ground state (8 atoms, 5×5×5 k-mesh, further k-points of its own for the field's response): 52 s on 4 vCPUs (Intel Xeon 6975P-C).", "pydefect, finite-size charge corrections, 18 runs: 2 to 3 s each on 4 vCPUs (AMD EPYC), summing to 39 s.", "Its runs, timed or not, include those on the perfect crystal, and the semilocal search for the defect's structures."]}}